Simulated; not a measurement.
{"formula": "Hg2SnI2", "space_group": "Cmmm", "property": "electric field gradients and quadrupole couplings", "method": {"name": "r²SCAN+rVV10", "program": "dft", "known_error": "These runs use's own PAW data, which differ from the ground state's."}, "notes": ["The gradients are for atoms at rest. Vzz is the tensor's principal value of largest size. A coupling is the size of eQVzz/h, for the isotope's tabulated quadrupole moment Q (Stone, IAEA, INDC(NDS)-0833, 2021).", "Spin–orbit coupling is left out, which can move the gradients at and beside Hg, Sn and I. In our tests it moved some heavy elements' by next to nothing, and Bi's in Bi₂Se₃ by over half.", "We haven't compared a gradient at Hg with measurement, so the known error doesn't cover it."], "caution": "Some of these results are doubtful; see the notes after them.", "values": {"sites": {"Hg": {"Vzz_1e21_V_per_m2": -28.5, "asymmetry": 0.11, "Vzz_axis": "along a (along its bonds to Hg and Sn)", "isotope": "201Hg", "quadrupole_coupling_size_MHz": 266, "highest_NQR_line_MHz": 133}, "Sn": {"Vzz_1e21_V_per_m2": -21.2, "asymmetry": 0.03}, "I": {"Vzz_1e21_V_per_m2": -27.2, "asymmetry": 0.14, "isotope": "127I", "quadrupole_coupling_size_MHz": 452, "highest_NQR_line_MHz": 135}}}, "structure": {"cell": {"a": 8.548, "b": 9.57, "c": 4.402}, "sites": [["Hg", "4g", 0.3358, 0, 0], ["Sn", "2a", 0, 0, 0], ["I", "4j", 0, 0.2312, 0.5]], "relaxed_in": "r²SCAN+rVV10", "starting_structure": "a calculated one from the Alexandria database"}, "ground_state": {"method": "r²SCAN+rVV10", "program": "dft", "energy_above_hull_meV_per_atom": 62, "magnetic_order": "none"}, "notes_on_the_results": {"notes": ["At Sn and I, a coarser mesh of k-points may change the gradient by up to a quarter, or by 0.04 × 10²¹ V/m² where it is small."]}, "run_times": {"this_property": ["r²SCAN+rVV10 single point with electric field gradients (5 atoms, 2,200 k-points): 2.4 min on 4 vCPUs (Intel Xeon).", "r²SCAN+rVV10 single point with electric field gradients on a coarser k-mesh as a check (5 atoms, 1,024 k-points): 72 s on 4 vCPUs (Intel Xeon).", "Together these used 15 vCPU-minutes."]}}